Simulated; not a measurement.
{"formula": "PdAu3In3Sn3", "space_group": "P3m1", "property": "relaxed structure and formation energy", "method": {"name": "r²SCAN", "program": "dft", "known_error": "On alloys and other crystals with few anions or none in our tests, it missed measured formation enthalpies by 0.05 eV per atom and volumes by 1.5% on average. Its competing phases and elements may have used any of our builds. Put on one zero, their energies agreed within 0.13 meV per atom in nine of ten, but about one magnetic run in fifty ended in another state."}, "notes": ["A learned potential took the relaxation's first steps, and DFT finished it. No distortion of lower symmetry was looked for, except any that an order of spins or orbitals brings, so the crystal may be unstable against one.", "The values with spin–orbit coupling rest on a further run, with no atom moved. All the others leave it out.", "The hull is built from a list of measured and predicted phases of these elements, in the same method. Most of those were relaxed by a learned potential and then loosely by DFT, which in a few left the potential's cell as it was.", "In our tests the cohesive energies of 22 transition metals missed by 0.4 eV per atom on average, and a compound carries its elements' errors in proportion.", "The states at the Fermi level are averaged over about 0.1 eV.", "A label such as Au1 counts that element's sites, in the structure's order.", "The formation energy is relative to fcc Pd (ferromagnetic in r²SCAN, unlike the real metal; the moments lower that metal by about 10 meV per Pd atom), fcc Au, tetragonal In and grey Sn.", "Our list of phases has no other structure of this formula, so none was compared.", "r²SCAN puts grey tin, the reference for Sn, about 0.1 eV per atom too far below white tin, the metal (against the real difference in Mehl et al., arXiv:2010.07168). So a metal's formation energy can be about 0.1 eV too high for each Sn atom, as our fit to measured intermetallics also finds, with a wide scatter. That changes its energy above the hull only where elemental Sn is a competing phase."], "structure": {"cell": {"a": 4.46, "c": 13.313}, "sites": [["Pd", "1a", 0, 0, 0], ["Au", "1a", 0, 0, 0.2068], ["Au", "1b", "1/3", "2/3", 0.4998], ["Au", "1b", "1/3", "2/3", 0.7132], ["In", "1a", 0, 0, 0.421], ["In", "1b", "1/3", "2/3", 0.283], ["In", "1b", "1/3", "2/3", 0.9332], ["Sn", "1a", 0, 0, 0.7954], ["Sn", "1c", "2/3", "1/3", 0.0941], ["Sn", "1c", "2/3", "1/3", 0.603]], "relaxed_in": "r²SCAN", "before_relaxation": {"source": "a calculated one, made by putting other elements into a structure from the Materials Project or the Crystallography Open Database and relaxing it with the learned potential PET-OMat", "space_group": "P3m1", "cell": {"a": 4.525, "c": 13.458}, "sites": [["Pd", "1a", 0, 0, 0], ["Au", "1a", 0, 0, 0.2074], ["Au", "1b", "1/3", "2/3", 0.501], ["Au", "1b", "1/3", "2/3", 0.7146], ["In", "1a", 0, 0, 0.4227], ["In", "1b", "1/3", "2/3", 0.2853], ["In", "1b", "1/3", "2/3", 0.9337], ["Sn", "1a", 0, 0, 0.795], ["Sn", "1c", "2/3", "1/3", 0.094], ["Sn", "1c", "2/3", "1/3", 0.607]]}}, "values": {"formation_energy_eV_per_atom": -0.269, "energy_above_hull_meV_per_atom": 17, "cohesive_energy_eV_per_atom": 3.4, "band_gap_eV": 0.0, "states_at_fermi_level_per_eV_per_atom": 0.34, "unenhanced_sommerfeld_coefficient_mJ_per_K2_per_mol_of_atoms": 0.81, "density_g_per_cm3": 10.12, "volume_Å3_per_atom": 22.93, "magnetic_order": "none", "formation_energy_with_spin_orbit_eV_per_atom": -0.278, "band_gap_with_spin_orbit_eV": 0.0, "states_at_fermi_level_with_spin_orbit_per_eV_per_atom": 0.34, "dimensions_of_bonding": 3, "is_polar": true, "nearest_neighbours_Å": {"Pd–In": 2.72, "Pd–Sn": 2.72, "Pd–Au": 2.75, "Au–In": 2.77, "Au–Sn": 2.8}, "neighbours": {"Pd": "4 Sn (1 at 2.72 and 3 at 2.86 Å), 3 In at 2.72 Å and 1 Au at 2.75 Å", "Au1": "1 Pd at 2.75 Å, 4 In (3 at 2.77 and 1 at 2.85 Å) and 3 Sn at 2.98 Å", "Au2": "4 In (3 at 2.78 and 1 at 2.89 Å), 1 Au at 2.84 Å and 3 Sn at 2.92 Å", "Au3": "6 Sn (3 at 2.80 and 3 at 2.96 Å), 1 Au at 2.84 Å and 1 In at 2.93 Å", "In1 and In2": "4 Au at 2.77 to 2.89 Å, 3 In at 3.16 Å and 3 Sn at 3.54 to 3.60 Å", "In3": "3 Pd at 2.72 Å, 1 Au at 2.93 Å and 6 Sn (3 at 3.16 and 3 at 3.35 Å)", "Sn1": "1 Pd at 2.72 Å, 3 Au at 2.80 Å, 3 In at 3.16 Å and 3 Sn at 3.63 Å", "Sn2": "3 Pd at 2.86 Å, 3 Au at 2.98 Å and 6 In (3 at 3.35 and 3 at 3.60 Å)", "Sn3": "6 Au (3 at 2.92 and 3 at 2.96 Å), 3 In at 3.54 Å and 3 Sn at 3.63 Å"}, "lowest_mixture_of_other_formulas": [{"formula": "AuIn2", "space_group": "Fm-3m", "share_of_atoms": 0.45, "formation_energy_eV_per_atom": -0.312, "structure_is_from": "the Materials Project"}, {"formula": "PdAu2Sn4", "space_group": "C2/m", "share_of_atoms": 0.35, "formation_energy_eV_per_atom": -0.231, "structure_is_from": "Alexandria"}, {"formula": "PdAuSn2", "space_group": "P-3m1", "share_of_atoms": 0.2, "formation_energy_eV_per_atom": -0.327, "structure_is_from": "the Materials Project"}], "energy_above_that_mixture_meV_per_atom": 17}, "notes_on_the_results": {"notes": ["No lower state came from starting with parallel spins."]}, "run_times": {"relaxation_and_ground_state": ["The learned potential PET-MAD, first guess at the structure, which DFT may not use (10 atoms): 9 s on 4 vCPUs (Intel Xeon).", "r²SCAN single point, 5 runs (10 atoms): from 12 s (192 k-points, light settings) to 25 s (484 k-points) on 4 vCPUs (AMD EPYC), summing to 93 s.", "r²SCAN relaxation, 2 runs (10 atoms, 5 steps): 17 s (225 k-points) and 20 s (484 k-points) on 16 vCPUs (AMD EPYC).", "r²SCAN single point with band energies (10 atoms, 225 k-points, bands at 111 k-points): 18 s on 16 vCPUs (Intel Xeon).", "r²SCAN single point with density of states (10 atoms, 144 k-points, 1,152-point k-mesh for the density of states): 15 s on 16 vCPUs (AMD EPYC).", "r²SCAN+SOC single point with density of states (10 atoms, 144 k-points, 1,152-point k-mesh for the density of states): 42 s on 16 vCPUs (AMD EPYC).", "Together these used 37 vCPU-minutes."]}}